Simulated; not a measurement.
{"formula": "Ba2SrTcO6", "space_group": "P2_1/c", "property": "relaxed structure and formation energy", "method": {"name": "r²SCAN", "program": "dft", "known_error": "On oxides and halides in our tests, it missed measured formation enthalpies by 0.07 eV per atom and volumes by 1% on average. Its competing phases and elements may have used any of our builds. Put on one zero, their energies agreed within 0.13 meV per atom in nine of ten, but about one magnetic run in fifty ended in another state."}, "notes": ["A learned potential took the relaxation's first steps, and DFT finished it. No distortion of lower symmetry was looked for, except any that an order of spins or orbitals brings, so the crystal may be unstable against one.", "The hull is built from a list of measured and predicted phases of these elements, in the same method. Most of those were relaxed by a learned potential and then loosely by DFT, which in a few left the potential's cell as it was.", "In our tests the cohesive energies of 22 transition metals missed by 0.4 eV per atom on average, and a compound carries its elements' errors in proportion.", "The density takes Tc's mass number as 98.", "A label such as O1 counts that element's sites, in the structure's order.", "The crystal's structure is within 0.1 Å of space group C2/m.", "The formation energy is relative to bcc Ba, fcc Sr (ferromagnetic in r²SCAN, unlike the real metal; the moments lower that metal by about 8 meV per Sr atom), hcp Tc and O₂ molecules.", "Technetium has no stable isotope, so this crystal is radioactive.", "Without a U, r²SCAN can turn an insulating oxide or halide with moments into a metal.", "r²SCAN can give a metal moments that are too large, or that the real one lacks, and can choose the wrong order."], "caution": "Some of these results are doubtful; see the notes after them.", "structure": {"cell": {"a": 6.126, "b": 6.007, "c": 10.377, "beta": 125.14}, "sites": [["Ba", "4e", 0.26, 0.003, 0.7538], ["Sr", "2a", 0, 0, 0], ["Tc", "2d", 0.5, 0, 0.5], ["O", "4e", 0.2145, 0.0008, 0.2821], ["O", "4e", 0.3134, 0.7201, 0.0352], ["O", "4e", 0.3247, 0.232, 0.5385]], "relaxed_in": "r²SCAN", "before_relaxation": {"source": "a guess, made by putting other elements into another crystal's structure, and relaxing or resizing it with learned potentials", "space_group": "P2_1/c", "cell": {"a": 6.068, "b": 6.027, "c": 10.404, "beta": 125.03}, "sites": [["Ba", "4e", 0.2563, 0.0122, 0.7512], ["Sr", "2a", 0, 0, 0], ["Tc", "2d", 0.5, 0, 0.5], ["O", "4e", 0.2195, 0.0083, 0.2809], ["O", "4e", 0.2984, 0.708, 0.032], ["O", "4e", 0.3311, 0.2379, 0.5347]]}}, "values": {"formation_energy_eV_per_atom": -2.583, "energy_above_hull_meV_per_atom": 0, "cohesive_energy_eV_per_atom": 5.5, "band_gap_eV": 0.0, "states_at_fermi_level_per_eV_per_atom": 0.18, "unenhanced_sommerfeld_coefficient_mJ_per_K2_per_mol_of_atoms": 0.42, "density_g_per_cm3": 5.92, "volume_Å3_per_atom": 15.61, "magnetic_order": "ferromagnetic", "kind_of_order_is_decided_in_this_method": true, "net_moment_μB_per_formula_unit": 1.0, "dimensions_of_bonding": 3, "is_polar": false, "nearest_neighbours_Å": {"Tc–O": 1.9, "Sr–O": 2.41, "Ba–O": 2.71}, "neighbours": {"Ba": "12 O at 2.71 to 3.45 Å [distorted BaO₁₂ cuboctahedron]", "Sr": "6 O (2 at 2.41 and 4 at 2.42 Å) [SrO₆ octahedron, angles 86 to 94°]", "Tc": "6 O (2 at 1.90, 2 at 1.92 and 2 at 1.94 Å) [TcO₆ octahedron]", "O1": "1 Tc at 1.90 Å, 1 Sr at 2.42 Å and 3 Ba (1 at 2.71, 1 at 3.02 and 1 at 3.07 Å)", "O2": "1 Tc at 1.92 Å, 1 Sr at 2.42 Å and 4 Ba (2 at 2.79 to 2.81 and 2 at 3.23 to 3.30 Å)", "O3": "1 Tc at 1.94 Å, 1 Sr at 2.41 Å and 4 Ba at 2.73 to 3.39 Å"}, "shortest_distances_of_other_pairs_Å": {"Ba–Tc": 3.64, "Ba–Sr": 3.68}, "lowest_mixture_of_other_formulas": [{"formula": "Ba11Tc4O24", "space_group": "I4_1/a", "share_of_atoms": 0.709, "formation_energy_eV_per_atom": -2.513, "structure_is_by_analogy": true}, {"formula": "Sr2TcO4", "space_group": "I4/mmm", "share_of_atoms": 0.14, "formation_energy_eV_per_atom": -2.622, "structure_is_from": "the Materials Project"}, {"formula": "SrO", "space_group": "Fm-3m", "share_of_atoms": 0.08, "formation_energy_eV_per_atom": -2.976, "structure_is_from": "the Materials Project"}, {"formula": "Sr11Tc4O24", "space_group": "I4_1/a", "share_of_atoms": 0.071, "formation_energy_eV_per_atom": -2.546, "structure_is_by_analogy": true}], "energy_above_that_mixture_meV_per_atom": -15}, "notes_on_the_results": {"notes": ["The states at the Fermi level are averaged over about 0.1 eV. Its bands overlap so little that this average may be what gives it most of them, so they and the Sommerfeld coefficient are only rough.", "Through its 12 O, Ba shares faces with 6 Ba, 4 Sr and 4 Tc, and corners with 12 Ba. Through its 6 O, Sr shares faces with 8 Ba, and corners with 6 Tc. Through its 6 O, Tc shares faces with 8 Ba, and corners with 6 Sr.", "Any gap is under 0.05 eV, as the valence and conduction bands touch or nearly do. They are at most 0.03 eV apart."]}, "run_times": {"relaxation_and_ground_state": ["The learned potential PET-MAD, first guess at the structure, which DFT may not use (20 atoms): 12 s on 4 vCPUs (AMD EPYC).", "r²SCAN single point (20 atoms, 36 k-points, spin-polarised): 19 s on 4 vCPUs (Intel Xeon).", "r²SCAN single point, 11 runs (light settings): from 8 s (20 atoms, 96 k-points) to 56 s (40 atoms, 48 k-points, spin-polarised) on 16 vCPUs, summing to 5.0 min.", "r²SCAN relaxation, 8 runs: from 15 s (20 atoms, 120 k-points, 8 steps) to 3.4 min (40 atoms, 32 k-points, spin-polarised, 10 steps) on 16 vCPUs, summing to 12 min.", "r²SCAN single point with band energies, 5 runs (20 atoms, 288 k-points, spin-polarised): from 21 s (bands at 25 k-points) to 72 s (bands at 15 k-points) on 16 vCPUs, summing to 4.2 min.", "Together these used 5.6 vCPU-hours."]}}